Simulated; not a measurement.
{"formula": "Bi2O3", "space_group": "Pccn", "property": "doping limits", "method": {"name": "r²SCAN supercells of the charged native defects, at one k-point, corrected for their size, and set against HSE06's band edges", "program": "VASP 6.6.1, with our DFT code for the band edges and the permittivity, and pydefect 0.10.1 for the correction", "known_error": "Where two crystals' limits differed by 0.75 eV or more, the one with the lower value had reached the higher measured carrier density in 26 of 26 p-type pairs, mostly against three oxides, and 36 of 47 n-type ones, and in wide gaps the limits can be too hopeful by 0.7 eV or more."}, "notes": ["The limits are from vacancies of Bi and O; interstitial Bi and O; the antisites O on Bi and Bi on O. Net charges are in brackets, with any spin. With its electrons paired, each is taken at its usual charges, or, if it has none, at growing charges of both signs, up to one that is too great for it, and beyond 4 only as far as its ions' full charges lead. Unpaired electrons are tried where one of those states has a level for them. A listed state needn't be the defect's stable one anywhere in the gap, and at a high charge may include carriers that the host traps beside it. The supercell has 80 atoms, and its images lie 11.2 Å apart. There, at one mean-value k-point, away from Γ, VASP relaxed 55 defect structures with PBEsol, and then, with r²SCAN, each defect's best at each charge that it held. A relaxation stops, often at its first step in the second functional, once it is predicted to gain under 4 meV more in the first or 8 meV in the second, and that gain is counted. One that runs out of steps may have up to 50 meV left. The size correction (after Kumagai and Oba) uses a static permittivity of 15 to 63 by axis.", "A limit is the Fermi level at which the first of these native defects costs nothing, and says nothing of whether a dopant dissolves or is shallow."], "caution": "Some of these results are doubtful; see the notes after them.", "structure": {"cell": {"a": 5.118, "b": 12.689, "c": 5.602}, "sites": [["Bi", "8e", 0.0418, 0.1261, 0.1823], ["O", "4c", 0.25, 0.25, 0.4902], ["O", "8e", 0.1256, 0.0575, 0.8343]], "relaxed_in": "r²SCAN", "starting_structure": "a measured one from the Crystallography Open Database"}, "values": {"host_band_gap_eV": 3.27, "p_type_limit_above_valence_band_eV": 1.21, "n_type_limit_below_conduction_band_eV": 0.55, "growth_for_these_limits": "the best for each doping"}, "ground_state": {"method": "r²SCAN", "program": "our DFT code", "energy_above_hull_meV_per_atom": 0, "magnetic_order": "none"}, "notes_on_the_results": {"notes": ["Aligned by the mean electrostatic potential, HSE06's valence-band top lies 0.44 eV below r²SCAN's, and its conduction-band bottom 0.17 eV above r²SCAN's, whose gap is 2.67 eV with the supercell's settings. These values leave out spin–orbit coupling, which narrows the ground state's gap by 0.09 eV. The chemical potentials are bounded by the crystal's competing phases, calculated in our DFT code with r²SCAN at 0 K, and by O₂ at 1000 K and 1 bar, with free energies from CODATA and the NIST-JANAF tables. Any lower form of its own formula is ignored.", "p-type limit: 1.21 eV, counted from the valence-band top into the gap. With the Fermi level there, the O vacancy (2+) costs nothing. This is in the growth that favours p-type doping most, with chemical potentials, counted from the elements at 0 K, of −1.55 eV for Bi and −1.10 eV for O, in equilibrium with O₂ gas at 1000 K and 1 bar.", "In that growth, with the Fermi level at the valence-band top, the formation energies, in the order in which the donors would pin it, are −2.43 eV for the O vacancy (2+), −4.11 eV for Bi on O (5+), −1.95 eV for interstitial Bi (3+), −2.10 eV for Bi on O (4+, spin 1/2), −2.01 eV for interstitial Bi (5+), −0.89 eV for Bi on O (3+), 1.06 eV for interstitial Bi (2+, spin 1/2), 1.71 eV for Bi on O (2+, spin 1/2), 3.74 eV for O on Bi (3+), 3.99 eV for O on Bi (2+, spin 1/2), 3.33 eV for Bi on O (+) and 4.76 eV for O on Bi (+). For a lower form of interstitial Bi (5+) there is only a rough estimate from PBEsol, by which it would pin the Fermi level later. Around the O vacancy (2+), its 4 nearest Bi (at first 2.18 to 2.57 Å away) move by 0.1 to 0.4 Å outwards.", "n-type limit: 0.55 eV, counted from the conduction-band bottom into the gap. With the Fermi level there, interstitial O (2−) costs nothing. This is in the growth that favours n-type doping most, with chemical potentials, counted from the elements at 0 K, of 0.00 eV for Bi and −2.13 eV for O, in equilibrium with elemental Bi.", "In that growth, with the Fermi level at the conduction-band bottom, the formation energies, in the order in which the acceptors would pin it, are −1.10 eV for interstitial O (2−), −1.27 eV for O on Bi (5−), −0.57 eV for the Bi vacancy (3−), 0.57 eV for O on Bi (4−, spin 1/2), 1.48 eV for Bi on O (3−), 2.15 eV for O on Bi (3−), 0.87 eV for interstitial O (−, spin 1/2), 1.96 eV for Bi on O (2−, spin 1/2), 2.48 eV for the Bi vacancy (2−, spin 1/2), 3.78 eV for O on Bi (2−, spin 1/2), 2.25 eV for Bi on O (−) and 5.79 eV for O on Bi (−). Interstitial O (2−) has 4 Bi at 2.35 to 2.53 Å and 2 O at 2.83 Å.", "HSE06 often falls short in a gap this wide. DD-RSH-CAM, a hybrid whose exact exchange follows the crystal's screening in r²SCAN, puts the band edges 3.9 eV apart, by our DFT code and without spin–orbit coupling. In oxides that is often 0.5 eV or more too wide. With its edges in place of HSE06's, the same defects would give a p-type limit of 1.69 eV and an n-type limit of 0.75 eV. In our tests on four oxides and nitrides, published n-type limits lay within about 0.2 eV of DD-RSH-CAM's, and three p-type ones between the two hybrids'.", "Interstitial Bi (4+) is left out, since it doesn't hold that charge here, and takes electrons from the valence band or from distant atoms. Whether a defect holds a charge was tested only in PBEsol or r²SCAN, so a state that is left out might be held with the Fermi level between r²SCAN's band edge and HSE06's. A hole or an electron in a wide orbital that is made of a band's own states is taken to move with that band's edge from r²SCAN to HSE06. The formation energies above include that change, which is 0.17 eV for interstitial Bi (2+, spin 1/2) and 0.44 eV for the Bi vacancy (2−, spin 1/2).", "Another form of this crystal is 3 meV per atom lower, so this one may be unstable to a distortion that this supercell can't hold.", "The remaining notes are on the crystal's structure and ground state.", "Without spin–orbit coupling, a wide gap in r²SCAN of an oxide of Bi is typically within about 10% of the measured edge of absorption."]}, "run_times": {"this_property": ["Our DFT code, r²SCAN single point (20 atoms, 24 k-points): 14 s on 4 vCPUs (AMD EPYC).", "Our DFT code, HSE06 single point (20 atoms, 24 k-points): 51 s on 16 vCPUs (AMD EPYC).", "Our DFT code, r²SCAN single point with band energies (20 atoms, 64 k-points, bands at 4 k-points): 18 s on 4 vCPUs (AMD EPYC).", "Our DFT code, r²SCAN DFPT Γ-point phonons, permittivity and Born charges with their ground state (20 atoms, 48 k-points, further k-points of its own for the field's response): 1.7 min on 16 vCPUs (AMD EPYC).", "Our DFT code, r²SCAN DFPT Γ-point phonons with their ground state (20 atoms, 168 k-points): 2.4 min on 16 vCPUs (AMD EPYC).", "pydefect, finite-size charge corrections, 79 runs: 2 to 4 s each on 4 vCPUs, summing to 2.9 min.", "Our DFT code, r²SCAN DFPT permittivity and Born charges with their ground state (20 atoms, 48 k-points, further k-points of its own for the field's response): 35 s on 16 vCPUs (AMD EPYC).", "Our DFT code, RPA@r²SCAN dielectric matrix at one q-point with its ground state (20 atoms, 2 k-points, 1,518 empty bands, 150 eV screening cutoff): 40 s on 16 vCPUs (AMD EPYC).", "Our DFT code, DD-RSH-CAM single point (20 atoms, 24 k-points): 1.7 min on 16 vCPUs (AMD EPYC).", "Its runs, timed or not, include those on the perfect crystal, and any on an element, but not those behind its hull of competing phases."]}}